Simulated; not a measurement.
{"formula": "Tl3CeBi2S6", "space_group": "C2/m", "property": "effective masses", "method": {"name": "r²SCAN+rVV10 without spin–orbit coupling or phonons, as the bare bands' conductivity masses, averaged over each edge's carriers at 300 K", "program": "The DFT code and BoltzTraP2 26.3.1", "known_error": "We have no test on magnets or on bands as narrow as its holes', whose masses depend strongly on the functional, and whose real carriers often hop as small polarons."}, "notes": ["A carrier's mass is the harmonic mean over directions.", "The distance to the next band is the least at one k-point, among the states within 0.1 eV of the edge.", "A density-of-states mass is that of one band with both spins which would hold as many carriers.", "The moments are held in their order, which a real crystal may have lost at 300 K. Another order, even of nearly the same energy, can halve or double a heavy mass.", "Values are capped at 50 mₑ. A heavier mass is only rough, and the interpolation's noise can make it far too light.", "Coordinates of k are in the reciprocal axes of the conventional cell.", "The remaining notes are on the crystal's structure and ground state.", "r²SCAN leaves the 4f electron of trivalent Ce at the Fermi level, which can make an insulator a metal. A partly filled 4f shell has several states in r²SCAN, and a calculation can end in one that is up to 0.1 eV per atom above the lowest.", "Beside the open 4f shell of trivalent Ce, Eu or Yb, the gap in r²SCAN+rVV10 usually opens at the 4f levels, and was 4 to 8 times too narrow in our tests on five oxides.", "With spin–orbit coupling a gap in r²SCAN+rVV10 is usually too narrow, so it needn't be nearer the real one than the gap without.", "r²SCAN+rVV10 can choose the wrong magnetic order, or give one to a crystal that really has none."], "caution": "Some of these results are doubtful; see the notes after them.", "structure": {"cell": {"a": 7.154, "b": 12.386, "c": 7.745, "beta": 107.92}, "sites": [["Tl", "2a", 0, 0, 0], ["Tl", "4g", 0, 0.3339, 0], ["Ce", "2d", 0, 0.5, 0.5], ["Bi", "4h", 0, 0.1664, 0.5], ["S", "4i", 0.2334, 0, 0.7086], ["S", "8j", 0.2384, 0.3322, 0.711]], "relaxed_in": "r²SCAN+rVV10", "starting_structure": "a calculated one from the Alexandria database"}, "values": {"electron_mass_mₑ": 0.28, "electron_masses_by_direction_mₑ": {"at 6° from [10−1]": 0.17, "along b": 0.39, "at 11° from [101]": 0.42}, "electron_density_of_states_mass_mₑ": 0.22, "effective_density_of_conduction_states_at_300_K_per_cm3": 2.6e+18, "conduction_bottom_at": "zone-boundary point k = (0, 1, 0)", "distance_to_the_next_conduction_band_of_its_spin_eV": 0.72, "distance_to_the_conduction_bottom_of_the_other_spin_eV": 0.03, "hole_mass_mₑ": "over 50", "hole_masses_by_direction_mₑ": {"at 19° from the normal to the ab plane": "over 50", "at 19° from a": "over 50", "along b": "over 50"}, "hole_density_of_states_mass_mₑ": 20, "effective_density_of_valence_states_at_300_K_per_cm3": 2.3e+21, "valence_top_at": "zone-boundary point k = (0, 1, 0.5)", "distance_to_the_next_valence_band_of_its_spin_eV": 1.13, "distance_to_the_valence_top_of_the_other_spin_eV": 1.11}, "ground_state": {"method": "r²SCAN+rVV10", "program": "dft", "energy_above_hull_meV_per_atom": 0, "magnetic_order": "ferromagnetic", "kind_of_order_is_decided_in_this_method": false}, "notes_on_the_results": {"notes": ["Spin–orbit coupling, which is left out, takes much of r²SCAN+rVV10's gap, so the real masses may be far from these, and even several times lighter.", "Holes, whose edge lies at the zone-boundary point k = (0, 1, 0.5): 210 mₑ at 19° from the normal to the ab plane, 430 at 19° from a and 510 along b, with a harmonic mean of 330. Their density-of-states mass, that of one band with both spins which would hold as many carriers as all their valleys do, is 20.3 mₑ. At the edge's own wavevector, the next band of its spin lies 1.72 eV lower. Among the states within 0.1 eV of the edge, that vertical distance falls to about 1.13 eV. The other spin's edge lies about 1.11 eV lower.", "HSE06 puts the valence top at zone-boundary point k = (0, 0, 0.5), so the holes' masses may differ from these.", "The gap of these bands, 0.18 eV, is well under HSE06's, 1.62, so a light band's mass is probably too light.", "The conduction band may be cerium's 4f, which r²SCAN misplaces.", "The remaining notes are on the crystal's structure and ground state.", "The magnetic order is undecided, since the lowest states are too close to rank with confidence. The spins lie 7.2 Å or more apart and hardly couple, so they would be paramagnetic at all but the lowest temperatures."]}, "run_times": {"this_property": ["r²SCAN+rVV10 single point with band energies, 6 runs (12 atoms, 162 k-points, spin-polarised): from 2.7 min (bands at 181 k-points) to 5.7 min (bands at 320 k-points) on 16 vCPUs, summing to 25 min.", "BoltzTraP2, band interpolation and Boltzmann transport (12 atoms, 3 bands, 680 irreducible k-points): 27 s on 4 vCPUs (AMD EPYC).", "Together these used 6.8 vCPU-hours."]}}